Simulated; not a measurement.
{"formula": "Ca3BiSb", "space_group": "Pmmn", "property": "Mössbauer parameters", "of": {"nucleus": "121Sb"}, "method": {"name": "r²SCAN+rVV10", "program": "dft", "known_error": "In our tests its isomer shifts missed 16 measured ones by 0.5 mm/s on average, and its quadrupole couplings missed 83 measured ones of various elements, three of them Sb's, by 10% in the median."}, "notes": ["The parameters are for atoms at rest. Velocities are for the γ ray of 37.13 keV. The coupling is eQVzz, for the ground level's tabulated quadrupole moment Q of −543 mb (Stone, IAEA, INDC(NDS)-0833, 2021).", "The isomer shift is against InSb, from the density at the nucleus by a straight line that is fitted to the measured shifts of 16 sites. In our tests that line put InSb itself at +0.47 mm/s, and not at zero. How well it ranks similar crystals hasn't been tested.", "Spin–orbit coupling is left out, which can move the gradients at and beside Bi and Sb. In our tests it moved some heavy elements' by next to nothing, and Bi's in Bi₂Se₃ by over half.", "The remaining notes are on the crystal's structure and ground state.", "Without spin–orbit coupling, the gap in r²SCAN+rVV10 of a compound of Pb, Bi or Po can be far wider than the real one, as it is in PbTe and Bi₂Te₃.", "With spin–orbit coupling a gap in r²SCAN+rVV10 is usually too narrow, so it needn't be nearer the real one than the gap without."], "values": {"sites": {"Sb": {"isomer_shift_mm_per_s": 1.6, "quadrupole_coupling_mm_per_s": 1.74, "Vzz_1e21_V_per_m2": -3.97, "asymmetry": 0.05, "Vzz_axis": "along b"}}}, "structure": {"origin_choice": 2, "cell": {"a": 4.706, "b": 7.545, "c": 9.397}, "sites": [["Ca", "2a", 0.25, 0.25, 0.0648], ["Ca", "4e", 0.25, 0.0154, 0.6735], ["Bi", "2b", 0.25, 0.75, 0.1477], ["Sb", "2a", 0.25, 0.25, 0.3949]], "relaxed_in": "r²SCAN+rVV10", "starting_structure": "a calculated one from the Alexandria database"}, "ground_state": {"method": "r²SCAN+rVV10", "program": "dft", "energy_above_hull_meV_per_atom": 23, "magnetic_order": "none"}, "notes_on_the_results": {"notes": ["By Löwdin's projections, Sb's valence shell holds 1.56 s and 4.33 p electrons, of which the p orbital along the axis of Vzz holds 1.46 electrons, and the two across it 1.43 each on average. These counts move charge from anions to cations, so they compare only between sites with like neighbours, and to about 0.03 electron. In our tests an imbalance of under 0.2 electron followed the gradient poorly. In a few test crystals an s electron was worth about −19 mm/s of shift, and a p electron +1."]}, "run_times": {"this_property": ["r²SCAN+rVV10 single point with electric field gradients (10 atoms, 108 k-points): 18 s on 4 vCPUs (AMD EPYC).", "r²SCAN+rVV10 single point (10 atoms, 108 k-points): 25 s on 4 vCPUs (AMD EPYC).", "Together these used 2.9 vCPU-minutes."]}}